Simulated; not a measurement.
{"formula": "Sc4AgS2", "space_group": "Cmcm", "property": "Bader charges", "method": {"name": "r²SCAN, with Bader's analysis of the density", "program": "our DFT code", "known_error": "In our tests on over 100 crystals, our DFT code's and VASP's mean charges of an element differed by 0.01 e in the median, and by about 0.3 e at most, in perchlorates, where our DFT code's match a calculation with all the electrons."}, "notes": ["Sites are numbered by element in the order of the structure's list, and are given only where an element's atoms differ by 0.05 e or more.", "A Bader charge is not an oxidation state: in a salt it's usually smaller, and in an alloy it also counts how the atoms share the space.", "Our own script averages the atoms' charges, and gives any maximum of the density on a bond between two like atoms of a non-metal or metalloid to those atoms.", "Electrons between the atoms, as in an electride, count as an atom's unless the density has a maximum there."], "values": {"mean_charges_e": {"Sc": 1.41, "Ag": -2.2, "S": -1.72}, "charges_of_unlike_sites_e": {"Sc1": 1.54, "Sc2": 1.4, "Sc3": 1.35}, "mean_basin_volumes_Å3": {"Sc": 13.4, "Ag": 35.9, "S": 25.0}}, "structure": {"cell": {"a": 3.64, "b": 12.046, "c": 12.709}, "sites": [["Sc", "4a", 0, 0, 0], ["Sc", "4c", 0, 0.4311, 0.25], ["Sc", "8f", 0, 0.2708, 0.62], ["Ag", "4c", 0, 0.1091, 0.25], ["S", "8f", 0, 0.3637, 0.0591]], "relaxed_in": "r²SCAN", "starting_structure": "a calculated one from the Alexandria database"}, "ground_state": {"method": "r²SCAN", "program": "our DFT code", "energy_above_hull_meV_per_atom": 7, "magnetic_order": "none"}, "run_times": {"this_property": ["Our DFT code, r²SCAN single point with Bader charges (14 atoms, 324 k-points): 14 s on 16 vCPUs (AMD EPYC)."]}}